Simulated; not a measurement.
{"material": "amorphous SiO₂/largely crystalline HfO₂ with an oxide layer of 75% Yb and 25% Be", "family": "dipole layers between amorphous silica and largely crystalline hafnia", "design": {"dopant": "Be", "codopant": "Yb", "share": 75}, "added_cations_1e14_per_cm2": {"Be": 1.81, "Yb": 5.44}, "method": "Learned potentials made this structure. NEP89 quenched the two films, and PET-MAD relaxed them, and then, with every mass set to 25 u, melted the middle of the stack at 5000 K, held it at 3200 K for 4.5 ps, cooled it to 1400 K in 9 ps and then to 100 K, and relaxed it. r²SCAN in VASP at 420 eV (PAW, Γ point, dipole correction) then relaxed it for up to 12 steps, towards 0.12 eV/Å. Atoms tagged 0 stayed where the potentials put them, and those tagged 2 moved as one body. A threshold shift is the vacuum step of a blank, which is the same stack with a layer of HfO₂, less this stack's. The learned potential is poor for open 4f shells, so it melted Lu in place of Yb, and only the DFT relaxation tells the two apart. There Yb is trivalent, with its 4f electrons held in the core, so their levels are left out of the gap. Our DFT code has no PAW file of Eu, Gd or Yb with 4f in the core, so VASP calculated these cells. The undoped ones are our DFT code's.", "check_against_measurements": "This method missed its check: for six elements, differences between mean shifts were 0.32 V off, where 0.25 was allowed and predicting no change gives 0.44. That supports a large change's direction, and not its size. The other quantities are unchecked. No measured shift was compared for Be. No measured shift was compared for Yb.", "limits": "There is no silicon channel, gate metal or fixed charge, and the layer was put at the interface by hand. The potentials have no explicit long-range electrostatics. PET-MAD's energies favour large dipoles more than r²SCAN's do, so it probably exaggerates differences between layers. The slab's free faces can set its gap. The melt's height is fixed by an assumed volume for each oxide, which the added thickness mostly repeats.", "note": "This is one small glass. Its step scatters from glass to glass by 0.6 to 1.2 V, depending on the layer, so only the mean of many is a prediction. A state's shares are of its weight inside VASP's PAW spheres, and another division would give other shares.", "zero_of_the_shifts": "The blank only adds HfO₂ to HfO₂, which should shift nothing, yet its vacuum step lies 0.26 ± 0.05 V from that of the stack with no layer, for an unknown cause. So the zero of these shifts is unsure by about that much, and those from the blank were mostly more negative than the measured ones.", "threshold_shift_of_all_cells_V": {"mean": -0.31, "standard_error": 0.082, "cells": 125, "mean_from_the_stack_with_no_layer": -0.051}, "r2SCAN": {"vacuum_step_hafnia_less_silica_eV": -1.92, "slab_gap_eV": 3.751, "highest_filled_state_shares": {"Si": 0.0, "O": 0.91, "Hf": 0.05, "Yb": 0.03, "Be": 0.0}, "lowest_empty_state_shares": {"Si": 0.0, "O": 0.19, "Hf": 0.81, "Yb": 0.0, "Be": 0.0}, "threshold_shift_V": 0.38, "largest_force_left_eV_per_angstrom": 0.22, "dopants": {"Be": {"effective_coordination_number": 3.41, "oxygen_bond_angstrom": 1.595, "share_of_its_oxygens_on_Si": 0.14, "share_of_its_oxygens_on_Hf": 0.71}, "Yb": {"effective_coordination_number": 5.44, "oxygen_bond_angstrom": 2.217, "share_of_its_oxygens_on_Si": 0.34, "share_of_its_oxygens_on_Hf": 0.66}}, "Si_O_Si_bridges": 45, "oxygens_on_one_Si": 7, "O_O_bonds": 0}, "structure_from_the_learned_potentials": {"cell_angstrom": [10.5, 10.5, 29.0], "elements": "Si O Si O O O O Si Si Si O Si Si O O O O O Si O O O Si Si O O Si O O Si Si O Si O O O O O Si O O Si O O O O O Si Si O O O O Si Si O O O O O O Si Si O O O O Si O Si O O O Hf Hf O Hf Hf O Hf Hf O O O O O O O O O Hf Hf Hf O O O O O O O Hf Hf Hf Hf O O O O Hf O O O Hf O O Hf O O O O O Hf O O O O O Hf O O O O Hf O Hf Hf Hf Hf O O O O O Hf O Yb O O Be Yb O O O O Yb O Yb Yb Yb O O O Be", "tags": "1111100100001101100111010101011000010011100001010010110000011100101110112221112112112111112221111212111212121111121222121121221211121111121112211111111111111111111", "positions_angstrom": [[7.358, 6.913, 9.896], [10.271, 8.815, 13.185], [1.416, 4.161, 10.55], [3.284, 1.172, 12.103], [7.193, 0.315, 9.83], [4.228, 0.771, 6.051], [3.615, 0.023, 8.406], [10.372, 6.559, 10.2], [8.544, 1.323, 6.167], [1.654, 8.799, 6.671], [7.317, 7.693, 6.148], [6.32, 3.353, 6.203], [6.66, 6.812, 12.745], [7.015, 3.255, 10.252], [10.498, 6.438, 8.592], [6.79, 6.145, 11.219], [8.894, 7.134, 10.361], [3.289, 8.769, 6.502], [4.272, 9.977, 7.021], [6.712, 8.392, 9.878], [0.384, 0.708, 12.309], [6.483, 8.479, 12.334], [1.027, 1.058, 5.882], [5.749, 3.147, 9.231], [3.034, 5.487, 8.068], [4.704, 2.082, 9.951], [7.544, 6.204, 6.791], [0.863, 7.503, 11.074], [8.376, 9.32, 8.031], [4.76, 1.249, 11.329], [7.306, 2.888, 11.821], [3.107, 3.1, 7.177], [0.102, 6.146, 7.013], [7.594, 2.522, 5.618], [7.888, 10.376, 5.751], [8.74, 2.087, 11.795], [9.104, 5.886, 6.484], [1.35, 9.315, 8.213], [1.727, 1.376, 11.561], [9.724, 0.203, 10.039], [0.106, 5.07, 10.82], [2.081, 4.222, 7.712], [1.308, 1.248, 7.488], [0.946, 4.78, 6.705], [2.177, 1.953, 5.104], [1.399, 2.94, 11.596], [8.712, 1.345, 7.811], [6.825, 9.596, 10.961], [7.343, 9.203, 6.751], [6.665, 4.953, 6.211], [6.01, 1.842, 12.227], [1.139, 9.95, 5.624], [5.217, 10.16, 11.264], [3.804, 5.61, 9.53], [8.544, 0.18, 8.935], [5.803, 9.532, 7.143], [6.145, 2.661, 7.682], [0.892, 7.412, 6.363], [7.179, 6.339, 8.37], [7.836, 6.658, 13.847], [1.346, 3.615, 9.027], [9.367, 0.625, 11.575], [2.012, 0.276, 8.599], [4.918, 3.121, 5.366], [2.813, 4.953, 10.681], [10.025, 1.533, 5.522], [1.789, 0.766, 10.087], [0.964, 7.9, 12.67], [5.058, 4.597, 9.273], [3.613, 2.255, 5.877], [4.141, 7.061, 10.074], [8.094, 10.154, 12.036], [2.02, 9.612, 22.047], [9.026, 7.941, 23.177], [0.287, 5.504, 21.569], [0.289, 6.195, 19.651], [9.017, 2.624, 20.902], [10.081, 3.202, 17.184], [9.035, 4.515, 22.074], [8.24, 8.191, 15.776], [5.353, 7.535, 19.299], [7.277, 6.696, 23.305], [9.339, 1.81, 18.982], [3.846, 2.921, 16.625], [5.524, 1.549, 22.751], [1.59, 3.183, 17.909], [6.752, 4.138, 16.048], [4.212, 10.315, 16.953], [0.298, 3.575, 20.589], [7.49, 1.294, 17.185], [3.767, 0.213, 22.584], [7.268, 0.213, 22.596], [5.523, 7.949, 23.171], [4.408, 9.572, 14.09], [3.649, 3.557, 20.233], [0.73, 8.672, 18.664], [2.091, 0.263, 14.732], [3.778, 9.135, 23.887], [5.992, 9.448, 19.25], [9.027, 1.545, 22.767], [0.3, 0.238, 18.816], [3.307, 4.29, 18.136], [4.172, 0.021, 18.998], [3.787, 5.508, 21.567], [3.783, 6.023, 19.598], [2.026, 1.549, 22.749], [5.392, 4.23, 18.214], [2.015, 7.042, 21.37], [4.531, 8.561, 15.948], [3.794, 1.087, 20.772], [7.197, 6.416, 19.52], [1.114, 6.6, 13.663], [1.985, 2.614, 21.056], [5.537, 4.521, 22.064], [8.08, 8.897, 17.615], [0.266, 0.211, 22.594], [5.517, 7.041, 21.365], [3.776, 6.694, 23.308], [9.062, 2.602, 15.543], [0.272, 9.131, 23.896], [2.791, 7.728, 15.685], [7.097, 5.268, 17.729], [7.266, 9.134, 23.896], [8.449, 10.381, 14.998], [2.036, 4.519, 22.066], [0.277, 6.69, 23.314], [7.271, 3.62, 20.508], [7.292, 5.505, 21.567], [3.562, 8.597, 19.34], [2.305, 0.627, 18.637], [0.048, 4.834, 15.928], [5.525, 9.614, 22.035], [5.844, 2.515, 16.762], [7.279, 1.099, 20.742], [1.109, 6.607, 15.646], [7.566, 0.197, 18.791], [5.564, 2.559, 20.841], [2.022, 7.944, 23.176], [5.386, 7.166, 17.367], [8.718, 4.264, 18.144], [0.296, 0.906, 16.876], [9.029, 7.038, 21.369], [9.02, 9.608, 22.05], [1.98, 7.212, 19.183], [6.414, 8.712, 15.251], [4.254, 8.016, 11.942], [8.199, 6.358, 16.487], [7.469, 3.976, 12.948], [2.925, 9.84, 13.835], [2.441, 1.293, 16.562], [9.162, 9.804, 19.609], [2.225, 5.942, 17.56], [6.379, 1.583, 15.066], [0.538, 1.045, 20.75], [8.366, 4.63, 14.725], [2.379, 8.779, 12.748], [0.059, 10.154, 14.764], [9.208, 7.722, 19.218], [6.484, 10.36, 13.87], [5.533, 1.617, 18.877], [5.129, 6.591, 13.203], [10.355, 8.16, 15.818], [8.02, 1.345, 15.657]]}, "structure_after_r2SCAN": {"cell_angstrom": [10.5, 10.5, 29.0], "elements": "Si O Si O O O O Si Si Si O Si Si O O O O O Si O O O Si Si O O Si O O Si Si O Si O O O O O Si O O Si O O O O O Si Si O O O O Si Si O O O O O O Si Si O O O O Si O Si O O O Hf Hf O Hf Hf O Hf Hf O O O O O O O O O Hf Hf Hf O O O O O O O Hf Hf Hf Hf O O O O Hf O O O Hf O O Hf O O O O O Hf O O O O O Hf O O O O Hf O Hf Hf Hf Hf O O O O O Hf O Yb O O Be Yb O O O O Yb O Yb Yb Yb O O O Be", "tags": "1111100100001101100111010101011000010011100001010010110000011100101110112221112112112111112221111212111212121111121222121121221211121111121112211111111111111111111", "positions_angstrom": [[7.318, 6.883, 9.9], [10.203, 8.797, 13.02], [1.423, 4.164, 10.558], [3.294, 1.162, 12.07], [7.178, 0.317, 9.799], [4.228, 0.771, 6.051], [3.615, 0.023, 8.406], [10.333, 6.522, 10.179], [8.544, 1.323, 6.167], [1.654, 8.799, 6.671], [7.317, 7.693, 6.148], [6.32, 3.353, 6.203], [6.625, 6.801, 12.736], [7.031, 3.244, 10.197], [10.498, 6.438, 8.592], [6.702, 6.129, 11.217], [8.848, 7.051, 10.395], [3.289, 8.769, 6.502], [4.272, 9.977, 7.021], [6.706, 8.376, 9.841], [0.375, 0.707, 12.301], [6.482, 8.447, 12.284], [1.027, 1.058, 5.882], [5.74, 3.15, 9.211], [3.034, 5.487, 8.068], [4.69, 2.085, 9.92], [7.544, 6.204, 6.791], [0.851, 7.51, 10.946], [8.376, 9.32, 8.031], [4.759, 1.249, 11.291], [7.315, 2.864, 11.757], [3.107, 3.1, 7.177], [0.102, 6.146, 7.013], [7.594, 2.522, 5.618], [7.888, 10.376, 5.751], [8.735, 2.046, 11.756], [9.104, 5.886, 6.484], [1.35, 9.315, 8.213], [1.726, 1.375, 11.559], [9.728, 0.162, 10.03], [0.095, 5.048, 10.824], [2.081, 4.222, 7.712], [1.308, 1.248, 7.488], [0.946, 4.78, 6.705], [2.177, 1.953, 5.104], [1.419, 2.944, 11.611], [8.712, 1.345, 7.811], [6.817, 9.584, 10.906], [7.343, 9.203, 6.751], [6.665, 4.953, 6.211], [6.012, 1.85, 12.17], [1.139, 9.95, 5.624], [5.225, 10.159, 11.241], [3.805, 5.615, 9.52], [8.544, 0.18, 8.935], [5.803, 9.532, 7.143], [6.145, 2.661, 7.682], [0.892, 7.412, 6.363], [7.179, 6.339, 8.37], [7.825, 6.626, 13.823], [1.363, 3.615, 9.036], [9.365, 0.582, 11.56], [2.012, 0.276, 8.599], [4.918, 3.121, 5.366], [2.814, 4.973, 10.683], [10.025, 1.533, 5.522], [1.777, 0.776, 10.082], [0.916, 7.888, 12.533], [5.057, 4.6, 9.271], [3.613, 2.255, 5.877], [4.153, 7.068, 10.043], [8.066, 10.132, 11.987], [2.007, 9.375, 21.758], [9.013, 7.704, 22.888], [0.274, 5.267, 21.28], [0.286, 5.987, 19.377], [9.003, 2.395, 20.637], [10.089, 3.026, 16.995], [9.022, 4.278, 21.785], [8.252, 8.068, 15.528], [5.33, 7.354, 19.049], [7.263, 6.459, 23.016], [9.373, 1.617, 18.726], [3.876, 2.783, 16.409], [5.511, 1.312, 22.462], [1.602, 3.049, 17.649], [6.801, 4.051, 15.833], [4.13, 10.085, 16.73], [0.289, 3.337, 20.331], [7.483, 1.191, 17.005], [3.754, -0.024, 22.295], [7.255, -0.024, 22.306], [5.51, 7.712, 22.881], [4.38, 9.477, 13.917], [3.636, 3.344, 19.955], [0.738, 8.477, 18.406], [2.075, 0.218, 14.556], [3.765, 8.898, 23.598], [5.969, 9.255, 18.988], [9.013, 1.308, 22.478], [0.296, 0.028, 18.58], [3.321, 4.143, 17.886], [4.154, -0.19, 18.749], [3.774, 5.271, 21.278], [3.763, 5.822, 19.33], [2.012, 1.312, 22.46], [5.408, 4.083, 17.993], [2.002, 6.805, 21.081], [4.529, 8.36, 15.684], [3.798, 0.868, 20.52], [7.18, 6.237, 19.286], [1.034, 6.555, 13.482], [1.979, 2.373, 20.761], [5.524, 4.284, 21.775], [8.065, 8.796, 17.368], [0.252, -0.026, 22.305], [5.504, 6.804, 21.076], [3.763, 6.457, 23.019], [9.082, 2.468, 15.35], [0.259, 8.894, 23.606], [2.782, 7.553, 15.447], [7.116, 5.129, 17.508], [7.253, 8.897, 23.607], [8.432, 10.286, 14.839], [2.022, 4.282, 21.777], [0.264, 6.453, 23.025], [7.26, 3.385, 20.251], [7.278, 5.268, 21.278], [3.546, 8.402, 19.127], [2.292, 0.508, 18.452], [0.026, 4.714, 15.726], [5.512, 9.377, 21.746], [5.87, 2.43, 16.579], [7.269, 0.872, 20.467], [1.081, 6.503, 15.451], [7.565, -0.024, 18.521], [5.554, 2.33, 20.564], [2.009, 7.707, 22.887], [5.367, 6.979, 17.129], [8.698, 4.065, 17.916], [0.315, 0.755, 16.669], [9.016, 6.801, 21.08], [9.007, 9.371, 21.761], [1.97, 7.02, 18.936], [6.418, 8.641, 15.112], [4.244, 8.034, 11.896], [8.307, 6.321, 16.467], [7.501, 3.988, 12.845], [2.904, 9.799, 13.689], [2.472, 1.177, 16.379], [9.165, 9.596, 19.356], [2.22, 5.788, 17.307], [6.388, 1.52, 14.895], [0.513, 0.815, 20.491], [8.478, 4.534, 14.596], [2.324, 8.765, 12.623], [0.045, 10.111, 14.627], [9.199, 7.518, 18.896], [6.46, 10.289, 13.749], [5.474, 1.433, 18.617], [5.102, 6.646, 13.27], [10.362, 8.075, 15.619], [8.011, 1.242, 15.481]]}, "run_times": ["melt and quench of 2 cells with the learned potential PET-MAD, 64 runs (163 atoms): 3,358 to 9,322 s each on 4 vCPUs (AMD EPYC).", "r²SCAN relaxation in VASP, 128 runs (163 atoms): 1,114 to 22,033 s each on 16 vCPUs (AMD EPYC, Intel Xeon).", "HSE06 single point in VASP, 4 runs (163 atoms): 1,211 to 2,397 s each on 16 vCPUs (AMD EPYC, Intel Xeon)."]}